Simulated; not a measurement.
{"formula": "SrCa5Sb4", "space_group": "C2/m", "property": "lattice thermal conductivity", "of": {"temperature_K": 300}, "method": {"name": "harmonic phonons by finite displacements in r²SCAN+rVV10", "program": "Our DFT code for the forces and phonopy 4.13 for the interpolation, with our own scripts for the force constants and sums", "known_error": "In our tests of r²SCAN, 11 of 136 crystals with a measured structure had an imaginary mode, and in 7 crystals whose lowest mode was at 20i to 73i cm⁻¹, VASP's lay within 9 cm⁻¹ of it."}, "notes": ["The values leave out spin–orbit coupling.", "The remaining notes are on the crystal's structure and ground state.", "Without spin–orbit coupling, a narrow gap in r²SCAN+rVV10 of a compound of Sb, Te, Hg or Tl can be too wide as well as too narrow."], "caution": "Some of these results are doubtful; see the notes after them.", "structure": {"cell": {"a": 17.311, "b": 5.066, "c": 7.878, "beta": 94.4}, "sites": [["Sr", "2a", 0, 0, 0], ["Ca", "2c", 0, 0, 0.5], ["Ca", "4i", 0.3303, 0, 0.9979], ["Ca", "4i", 0.3425, 0, 0.5245], ["Sb", "4i", 0.19, 0, 0.2461], ["Sb", "4i", 0.4686, 0, 0.2588]], "relaxed_in": "r²SCAN+rVV10", "starting_structure": "a calculated one from the Alexandria database"}, "values": {"conductivity_W_per_m_K": null}, "ground_state": {"method": "r²SCAN+rVV10", "program": "our DFT code", "energy_above_hull_meV_per_atom": 82, "magnetic_order": "none"}, "notes_on_the_results": {"notes": ["No conductivity was calculated, since the Boltzmann equation needs every phonon to be real.", "There are imaginary modes at 2 of the 6 wavevectors that were calculated. The lowest calculated mode is 41i cm⁻¹ at Γ. It has 56% of its kinetic energy on Ca, 26% on Sb and 17% on Sr. Ca moves furthest. So the crystal would distort at 0 K, unless zero-point motion prevents it. Heat can make such a structure stable, which harmonic phonons can't show."]}, "run_times": {"this_property": ["Our DFT code, r²SCAN+rVV10 single point, 90 runs: from 18 s (10 atoms, 192 k-points) to 1.9 min (20 atoms, 96 k-points) on 16 vCPUs, summing to 72 min.", "Our DFT code, r²SCAN DFPT permittivity and Born charges with their ground state (10 atoms, 128 k-points, 363-point k-mesh for the density and further k-points of its own for the field's response): 2.9 min on 16 vCPUs (AMD EPYC).", "phonopy, phonon spectrum and thermal properties from given force constants (10 atoms): 2 s on 4 vCPUs (Intel Xeon).", "phonopy, phonon density of states from given force constants (10 atoms): 2 s on 4 vCPUs (Intel Xeon).", "Together these used 20 vCPU-hours."]}}